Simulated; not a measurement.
{"formula": "ZrPdAg", "space_group": "P6_3/mmc", "property": "optical response and colour of a metal", "method": {"name": "r²SCAN", "program": "dft", "known_error": "In our tests on 21 metals, its reflectance near 633 nm missed the measured one by 4 percentage points in the median, but by 19 to 28 in copper, TiN and AuAl₂, and in an earlier test by 38 in VN."}, "notes": ["The spectrum is that of independent particles, without local fields or spin–orbit coupling. The free electrons' damping isn't calculated, but taken as 0.1 eV. The transitions between bands are smeared by 0.1 eV, and their lifetimes, which would smooth peaks and dips, are left out.", "A reflectance is a flat surface's at normal incidence, and the colour is that of its mirror reflection in daylight. They and ε are means over polarisations. The film is free-standing and has that mean ε, and the sunlight is AM1.5G. The sphere is far smaller than the wavelength, and a value for a range is a mean over photon energy. The dip is the lowest clear local minimum from 390 to 750 nm, and its place is only rough.", "r²SCAN puts the filled d bands of Ag too high, so any transitions from them begin too low, in a true metal by some tenths of an eV.", "The lowest plasmon is taken as the first energy at which ε₁ rises through zero with an ε₂ under 2, or under 5 if that zero is sharp. The strongest peak of energy loss can lie far higher. Over 8 eV ε₁ often grazes zero, so the plasmon can be many eV wide, and another zero could have counted. Its energy hasn't been tested against measurement."], "values": {"unscreened_plasma_energy_of_free_electrons_eV": 4.78, "least_unscreened_plasma_energy_over_polarisations_eV": 3.81, "polarisation_of_plasmon_and_onset": "along c", "lowest_plasmon_eV": 10.08, "interband_onset_eV": null, "reflectance_percent": {"450 nm": 37, "550 nm": 44, "633 nm": 52, "650 nm": 55}, "permittivity_at_633_nm": {"ε1": -4.3, "ε2": 9.1}, "dip_in_reflectance": {"wavelength_nm": 480, "reflectance_percent": 34}, "interband_ε2": {"0.5 eV": 96, "0.75 eV": 56, "1 eV": 30, "1.25 eV": 21, "1.5 eV": 14, "2 eV": 8.6, "3 eV": 12, "5 eV": 11}, "plasmonic_quality_−ε1/ε2_at_633_nm": 0.48, "colour_CIELAB": {"L*": 72, "a*": 4, "b*": 8, "C*": 9}, "sunlight_absorbed_by_an_opaque_piece_percent": 39, "daylight_through_a_10_nm_film_percent": 45, "width_of_hyperbolic_range_eV": 0.0, "absorption_of_a_small_sphere_in_water_um2_per_um3": {"400 to 700 nm": 21, "700 to 1350 nm": 6.0}, "mean_interband_ε2_from_800_to_2500_nm": 39}, "structure": {"cell": {"a": 4.746, "c": 5.562}, "sites": [["Zr", "2c", "1/3", "2/3", 0.25], ["Pd", "2d", "1/3", "2/3", 0.75], ["Ag", "2a", 0, 0, 0]], "relaxed_in": "r²SCAN", "starting_structure": "a calculated one from the Alexandria database"}, "ground_state": {"method": "r²SCAN", "program": "dft", "energy_above_hull_meV_per_atom": 49, "magnetic_order": "none"}, "notes_on_the_results": {"notes": ["The free electrons' plasma energy is 4.78 eV (3.8 across c and 6.3 along c). The plasmon is given for light polarised along c, where the crystal conducts best. That polarisation's ε₁ first rises through zero at 2.52 eV, but with an ε₂ of 5.8 that is too damped to count as a plasmon. The lowest zero that is sharp, or has little loss, is the plasmon at 10.08 eV.", "Up to 8 eV, the mean ε₂ of the transitions between bands has local peaks of 14 at 3.3 eV, 12 at 4.9 eV and 5.9 at 7.5 eV. For light polarised along c, the ε₂ of the transitions between bands is already over 1 at 0.3 eV, the lowest energy that is looked at, so no onset is given. A clear window, in which it stays under 1 just above the plasmon, is looked for only where the plasmon lies under 5 eV.", "At 633 nm, by axis, ε is −2.0 + 8.4i across c and −9.0 + 11i along c. Depending on the polarisation, it reflects 45% across c and 65% along c, a contrast of 20 points.", "Between 0.5 and 5 eV, a small sphere of it in water absorbs with its most prominent peak at 4.08 eV, where its cross-section for each volume is 44 μm² per μm³ and ε is 0.15 + 7.2i for the polarisation that absorbs most. The sphere's plasmon needs ε₁ near −3.5 and a small ε₂.", "From 4.77 eV to 5.38 eV, ε₁ is negative for one polarisation and positive for another, and that is the widest of several such stretches. But to count as hyperbolic it has to be larger in size than ε₂ in both, and no such range is 0.05 eV wide. Within that stretch it comes nearest at 4.88 eV, where ε is 2.1 + 13i across c and −1.7 + 11i along c.", "The remaining notes are on the crystal's structure and ground state.", "The crystal lies 49 meV per atom above another structure of this formula, one from OQMD in space group I4mm."]}, "run_times": {"this_property": ["r²SCAN single point with independent-particle optics (6 atoms, 648 k-points, 104 bands, k·p interpolation between the k-points): 2.4 min on 4 vCPUs (Intel Xeon)."]}}